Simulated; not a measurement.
{"title": "Selective deposition: binding and first reactions of RuCp₂ [bis(cyclopentadienyl)ruthenium] on amorphous HfO₂ with 6.7 F per nm²", "notation": "A star marks what is bound to the surface. Cp is cyclopentadienyl.", "series": [{"series": "Selective deposition: RuCp₂ [bis(cyclopentadienyl)ruthenium] on each surface", "what_changes": "the surface"}, {"series": "Selective deposition: each precursor on amorphous HfO₂ with 6.7 F per nm²", "what_changes": "the precursor"}], "method": {"slab": "The slab was cut from a glass that the learned potential PET-MAD-S 1.6 quenched from the melt, and that r²SCAN+rVV10 relaxed to zero stress. Its lower part is held, and carries three split water molecules. That potential placed the water, and annealed the slab, and r²SCAN+rVV10 then chose among several forms. The top's F atoms took the places of the hydroxyls from four split water molecules. For this record DFT relaxed all but the 49 held atoms of the slab's 97 (Hf₂₈H₆O₅₅F₈), in a periodic cell of 11.05 by 10.82 Å at 92° (1.19 nm²) that is 32.5 Å high.", "dft": "Plane-wave PAW DFT, with a cutoff of 570 eV (around which the plane waves fade out), the Γ point alone, Gaussian smearing of 0.01 eV and a dipole correction. Each gas is one molecule in a box, at the same cutoff. Structures were converged on r²SCAN+rVV10's own forces, to 0.03 eV/Å unless a doubt says otherwise, by our optimiser, in which a learned potential only chooses the next point. Each energy is then a single point with a search for lower electronic states, magnetic ones included. The values in HSE06-D3(BJ), optB88-vdW, rev-vdW-DF2 and ωB97M-V are such single points on r²SCAN+rVV10's structures, and not those methods' own minima or saddles.", "search_for_poses": "Poses of the whole molecule were proposed by the learned potential PET-MAD-S 1.6.0 and another learned potential, from 240 starts and by brief heating. DFT relaxed 7 of the lowest. The bound state is the lowest that stayed whole, of those and of the reactions' own starts, and a lower one may exist.", "search_for_reactions": "The sorts of reaction were chosen by rule, from the molecule's groups and the face's sites. Each was searched with the potential PET-MAD (PET-MAD-S 1.6, learned from r²SCAN without spin), with D3(BJ) added, from many docked starts at a few sites of each kind and from the lowest poses, by climbing from half-made bonds and by driving them. A second search with a learned potential proposed further paths. DFT followed the likeliest paths of the likeliest sorts, going by their tops and by how firmly their products are held. A product is its own path's, and a lower one may lie at another site. No barrier was searched for between the gas, the bound state and a path's own start. A lower path, or another reaction altogether, may exist.", "warnings": "The optimiser's points go through the program's interface for dynamics, which can warn of a trajectory's energy whenever the search jumps to an unrelated structure. A real change of electronic state at a given structure shows against its single point, and is then listed as a doubt.", "states": "All of these are r²SCAN+rVV10's, unless a key names another method. An atom's number is its place in the cell, and a bonded neighbour is any atom within about 1.3 times the sum of the covalent radii, which at a saddle can be a mere contact. An imaginary wavenumber is from DFT's curvature along a direction that the optimiser's model gave, so its size is a lower limit. A slab's gap and edges are those of the whole thin slab at its k-points, surface states and underside included, so they aren't the material's own. Where a molecule has no bound empty level, its LUMO is a state of its box. The dipole is the whole cell's, and is positive where its positive end is on top. Positions are those of the molecule and the atoms that hold it, with the vacuum along +z."}, "known_errors": ["This method's transition states missed our check against measurements: r²SCAN+rVV10 put 18 of 19, mostly of small molecules on silicon and metals, lower against the gas than experiments do, and was off by 0.38 eV on average (76% of their mean size, or 3.7 decades in a rate at 250 °C), and rev-vdW-DF2 by 0.30 eV (59%). A second check judged r²SCAN+rVV10's mean errors by pass marks that we fixed beforehand. Its measurements are mostly of small molecules, and its desorptions mostly of weakly bound ones, near 200 K. The 55 free-energy barriers to desorption from metals were 22% off, mostly too high, which passes, but is no better than guessing one value for all (rev-vdW-DF2 was 30% off, mostly too low, and misses). Without Au and Ag r²SCAN+rVV10's error is 32%, which would miss. The 31 on bare oxides and graphite were 18% off, which passes (rev-vdW-DF2 was 29% off, and misses). The 20 prefactors of desorption were 1.5 decades off, mostly too high, which only just passes, but is no better than guessing one value for all. The 16 free-energy barriers to a first reaction on metals were 26% off, mostly too low, which misses (rev-vdW-DF2 was 26% off, mostly too low, and misses). The 14 free-energy barriers to a layer's decomposition on metals were 51% off, mostly too high, which misses, and is no better than guessing one value for all (rev-vdW-DF2 was 50% off, and misses). The worst was four times too high, in a perfect layer that left its fragments no free site, and 3 more layers gave no value. The 10 chances that a precursor reacts at a collision were 4.2 decades off, too high in 8, which misses, and is no better than guessing one value for all (rev-vdW-DF2 was 4.0 decades off, too high in 8, and misses). About half of those references are our estimates from the dose that saturates a face, whereas the calculation is for its best site. The 12 chances that H₂ or CH₄ reacts at a collision with a metal were 1.6 decades off, too high in 12, which passes (rev-vdW-DF2 was 1.0 decades off, too high in 10, and passes). The 43 full layers' densities were 27% off, which misses. On metals the outcome was right for 42 of 43 molecules that react on heating, and 18 of 27 that leave whole, which misses. Another 5 of its slowest cases hadn't ended. No rate was checked for a precursor of Mo, Ru or Hf, on a native oxide, or for any precursor on a layer.", "In r²SCAN+rVV10, 39 bound states moved by 0.02 eV on average (1% of the binding), and by 0.2 eV at most. The tops of 34 fastest reactions moved by 0.11 eV (11% of the barrier): four were lower by 0.1 to 0.5 eV, and three were higher, the worst by 0.8 and 1.2 eV. Once a slower reaction's top fell by 0.5 eV, which made it the fastest. Both searches share their potentials and their rules for sites, so they can miss the same path.", "Outside the rates, energies are electronic ones, extrapolated to no smearing, with no zero-point, thermal or entropy terms and no spin–orbit coupling. They hold for this slab and coverage, and the slab's size wasn't varied for this case.", "The face is one ideal slab, without steps, defects or impurities other than any that its description names, and it carries one such molecule in each cell.", "These are calculated steps on ideal slabs, and no forecast of whether or where a film grows, even where the methods agree. A rule that we built on such steps called 22 of 50 published cases of selective deposition rightly (44%), where always saying “no selectivity” gets 25.", "The fluorinated HfO₂ slab isn't in its lowest form. The values here count from the slab as it was prepared, unless they say otherwise."], "doubts": ["This is one patch of 1.2 nm² of one glass, whose sites differ from each other and from other patches'."], "binding": {"value": {"quantity": "adsorption energy, which is negative where it binds. With its sign turned it's the barrier to desorption, if none lies in the way of adsorption", "eV": {"r²SCAN+rVV10": -1.12, "HSE06-D3(BJ)": -1.3, "optB88-vdW": -1.14, "rev-vdW-DF2": -0.86, "ωB97M-V": -1.21}, "agreement": "The slab's 5 methods with dispersion agree on the sign, and span 0.44 eV, or 39% of r²SCAN+rVV10's value."}, "relaxed_poses_above_the_lowest_in_r²SCAN+rVV10_eV": "0.00, 0.05, 0.06, 0.10, 0.12, 0.16, 0.36. These are the relaxations' own energies, before any search for a lower magnetic state.", "held_by": "no bond or hydrogen bond, going by distances", "shortest_distances_Å": {"its H to the face's Hf": 2.6}, "states": {"the surface alone": {"bonded_neighbours_Å": {"Hf73": "O59 1.94, O63 2.03, O76 2.10, O66 2.18, O67 2.43, F77 2.05"}, "bader_charges_e": {"Hf73": 2.7}, "gap_eV": {"r²SCAN+rVV10": 4.34, "HSE06-D3(BJ)": 5.45}, "band_edges_from_the_vacuum_eV": {"r²SCAN+rVV10": {"highest_filled": -7.09, "lowest_empty": -2.74}, "HSE06-D3(BJ)": {"highest_filled": -7.78, "lowest_empty": -2.33}}, "dipole_e_Å": -0.4}, "the free molecule": {"bonded_neighbours_Å": {"Ru98": "10 C at 2.18 to 2.18", "H116": "C111 1.08"}, "bader_charges_e": {"Ru98": 0.66, "H116": 0.04}, "homo_lumo_gap_eV": {"r²SCAN+rVV10": 4.29, "HSE06-D3(BJ)": 5.16}}, "the bound molecule": {"bonded_neighbours_Å": {"Hf73": "O59 1.97, O63 2.03, O76 2.11, O66 2.16, O67 2.58, F77 2.13", "Ru98": "10 C at 2.17 to 2.21", "H116": "C111 1.08"}, "bader_charges_e": {"Hf73": 2.69, "Ru98": 0.64, "H116": 0.02, "sum over the atoms from the gas": 0.07}, "gap_eV": {"r²SCAN+rVV10": 3.46, "HSE06-D3(BJ)": 4.62}, "dipole_e_Å": 0.22}}, "vibrations": {"method": "r²SCAN+rVV10, harmonic, with imaginary wavenumbers written as negative", "moving_atoms": "C10H10Ru", "zero_point_energy_less_the_reactants_eV": 0.04, "wavenumbers_per_cm": [3244, 3244, 3236, 3232, 3229, 3219, 3218, 3201, 3197, 3175, 1437, 1433, 1431, 1429, 1388, 1379, 1369, 1363, 1269, 1262, 1126, 1123, 1078, 1069, 1061, 1057, 1019, 1015, 1005, 998, 977, 923, 915, 905, 884, 857, 853, 850, 847, 839, 833, 826, 814, 811, 614, 611, 597, 591, 447, 444, 395, 392, 382, 331, 172, 158, 99, 90, 64, 55, 42, 32, 21]}, "positions_Å": "O59 6.99 -0.36 13.62; O63 8.79 1.79 14.33; O66 6.41 1.96 15.02; O67 8.17 -2.21 14.92; Hf73 7.78 0.31 15.29; O76 9.79 -0.32 15.29; F77 6.15 0.18 16.65; Ru98 8.99 0.80 18.66; C99 10.10 2.33 17.57; C100 10.41 2.41 18.96; C101 9.20 2.72 19.65; C102 8.15 2.83 18.70; C103 8.70 2.60 17.40; H104 10.81 2.07 16.79; H105 11.38 2.26 19.40; H106 9.10 2.84 20.72; H107 7.12 3.09 18.90; H108 8.17 2.75 16.48; C109 9.81 -0.87 19.77; C110 9.75 -1.24 18.40; C111 8.37 -1.21 18.01; C112 7.59 -0.82 19.14; C113 8.48 -0.61 20.23; H114 10.72 -0.79 20.36; H115 10.60 -1.48 17.77; H116 7.97 -1.57 17.07; H117 6.52 -0.71 19.16; H118 8.21 -0.30 21.23"}, "other_sorts_that_were_searched": [{"sort": "scission of its Ru–C₅H₅ bond", "equation": "RuCp₂ → Ru(C₅H₅)* + C₅H₅*", "outcome": "In DFT its product fell back, with no barrier."}], "rates": {"about": "Rates are by transition-state theory, from each named method's energies on r²SCAN+rVV10's structures, with a value for each temperature. The spread is the range of the methods' logarithms. rev-vdW-DF2 and optB88-vdW are close kin, so their agreement shows little. Gases are ideal, with their translation, rigid rotation, symmetry number and spin. Calculated vibrations are r²SCAN+rVV10's harmonic ones, of the whole molecule and of the surface's light atoms that it engages. A small imaginary one counts as real, and any under 50 cm⁻¹ is raised to that. Every site is taken to cover 0.2 nm², to match the calculated one, to ignore its neighbours and to trap each molecule that strikes it while it's empty. Desorption follows from that by detailed balance. “At once” marks a constant over kT/h, about 10¹³ s⁻¹, where this theory fails and no spread is given. Tunnelling, other conformers and a weakly bound molecule's free gliding are left out, so the spread isn't the whole error. These are single steps on an ideal face, and not rates of growth.", "celsius": [150, 250, 350, 450], "gas_pressure_Pa": 10, "log10_collisions_with_a_site_per_second": [4.2, 4.2, 4.1, 4.1], "the_whole_molecule": {"vibrations": "calculated", "entropy_of_adsorption_J_per_mol_K_at_250_C_and_1_bar": -168, "desorption": {"log10_prefactor_per_second_at_250_C": 16.8, "arrhenius_activation_energy_eV_at_250_C": {"r²SCAN+rVV10": 1.0, "rev-vdW-DF2": 0.74, "optB88-vdW": 1.02, "HSE06-D3(BJ)": 1.18, "ωB97M-V": 1.09}, "log10_rate_constant_per_second": {"r²SCAN+rVV10": [4.8, 7.1, 8.7, 9.7], "rev-vdW-DF2": [7.9, 9.6, 10.8, 11.6], "optB88-vdW": [4.6, 6.9, 8.5, 9.6], "HSE06-D3(BJ)": [2.7, 5.4, 7.2, 8.5], "ωB97M-V": [3.8, 6.3, 8.0, 9.1], "spread": [5.2, 4.2, 3.6, 3.1]}}, "log10_share_of_sites_taken_if_it_did_not_react": {"r²SCAN+rVV10": [-0.7, -2.9, -4.5, -5.6], "rev-vdW-DF2": [-3.7, -5.5, -6.6, -7.5], "optB88-vdW": [-0.5, -2.8, -4.4, -5.5], "HSE06-D3(BJ)": [0.0, -1.3, -3.1, -4.4], "ωB97M-V": [-0.1, -2.1, -3.8, -5.0], "spread": [3.7, 4.2, 3.5, 3.1]}}}, "run_times": ["placing of the adsorbate's starts, by geometry alone: 5 s on 4 vCPUs (AMD EPYC).", "relaxations with a learned potential, and not DFT, 2 runs (118 atoms): 2 to 45 s each on one shared H100.", "anneals by molecular dynamics, and relaxations with a learned potential, and not DFT (118 atoms): 31 s on one shared H100.", "search for poses with the learned potential PET-MAD-S 1.6.0 and D3 (118 atoms): 1,707 s on 16 vCPUs (AMD EPYC).", "r²SCAN+rVV10 relaxation, with the learned potential PET-MAD choosing the steps, 10 runs (97 to 118 atoms): 40 to 243 s each on 16 vCPUs (AMD EPYC, Intel Xeon).", "r²SCAN+rVV10 single point, with a search for lower electronic states, 8 runs (97 to 118 atoms): 117 to 1,697 s each on 16 vCPUs (AMD EPYC, Intel Xeon).", "r²SCAN+rVV10 relaxation of a molecule in the DFT code, with the learned potential PET-MAD choosing the steps (21 atoms): 35 s on 8 vCPUs (AMD EPYC).", "r²SCAN+rVV10 single point of a molecule in the DFT code, with a search for lower electronic states (21 atoms): 46 s on 8 vCPUs (AMD EPYC).", "search for the step's paths with the learned potential PET-MAD and D3(BJ) (118 atoms): 11,608 s on 16 vCPUs (AMD EPYC).", "first guesses at the step's saddles with the learned potential PET-MAD and D3(BJ) (118 atoms): 434 s on 16 vCPUs (Intel Xeon).", "searches for saddles and their ends with a learned potential, and not DFT, 3 runs (118 atoms): 21 to 357 s each on one shared H100.", "turning groups about their bonds, with no energies: 2 s on 4 vCPUs (Intel Xeon).", "checks of the proposed structures with the learned potential PET-MAD and D3(BJ) (118 atoms): 441 s on 8 vCPUs (AMD EPYC).", "r²SCAN+rVV10 search for saddles and their ends in the DFT code, with the learned potential PET-MAD choosing the steps (118 atoms): 19,702 s on 32 vCPUs (Intel Xeon).", "r²SCAN+rVV10 force constants by finite differences in the DFT code, 2 runs (118 atoms): 1,083 to 2,967 s each on 16 vCPUs (AMD EPYC, Intel Xeon).", "r²SCAN+rVV10 force constants by finite differences in the DFT code (21 atoms): 751 s on 8 vCPUs (AMD EPYC).", "rev-vdW-DF2 single point, with a search for lower electronic states, 2 runs (97 to 118 atoms): 67 to 255 s each on 16 vCPUs (AMD EPYC, Intel Xeon).", "optB88-vdW single point, with a search for lower electronic states, 2 runs (97 to 118 atoms): 64 to 262 s each on 16 vCPUs (AMD EPYC, Intel Xeon).", "HSE06-D3(BJ) single point, with a search for lower electronic states, 2 runs (97 to 118 atoms): 635 to 731 s each on 16 vCPUs (AMD EPYC).", "ωB97M-V single point, with a search for lower electronic states, 2 runs (97 to 118 atoms): 1,668 to 2,519 s each on 16 vCPUs (AMD EPYC, Intel Xeon).", "rev-vdW-DF2 single point of a molecule in the DFT code, with a search for lower electronic states (21 atoms): 39 s on 8 vCPUs (AMD EPYC).", "optB88-vdW single point of a molecule in the DFT code, with a search for lower electronic states (21 atoms): 57 s on 8 vCPUs (AMD EPYC).", "HSE06-D3(BJ) single point of a molecule in the DFT code, with a search for lower electronic states (21 atoms): 39 s on 16 vCPUs (AMD EPYC).", "ωB97M-V single point of a molecule in the DFT code, with a search for lower electronic states (21 atoms): 126 s on 16 vCPUs (AMD EPYC)."]}